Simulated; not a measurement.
{"formula": "Cu2InAlTe4", "space_group": "I-42m", "property": "pair of antisites", "of": {"defect": "Al and In on each other's sites", "charge": 0}, "method": {"name": "r²SCAN+rVV10 supercell, relaxed in a fixed cell", "program": "dft", "known_error": "It wasn't checked against measurement; in our tests larger cells changed it by up to 0.52 eV, and may change it by more where the two atoms aren't neighbours or leave their sites."}, "notes": ["Two nearby atoms of unlike elements, from among Al, Cu, In and Te, were exchanged in a supercell of 64 atoms that repeats every 12.2 Å, and all atoms were relaxed in the fixed cell.", "Only the neutral defect was calculated, though in a crystal with a gap a charged one may cost less.", "The values leave out spin–orbit coupling.", "The remaining notes are on the crystal's structure and ground state.", "r²SCAN+rVV10 puts Cu's and Ag's filled d levels too high, so such a compound's gap is typically 0.6 to 1.1 eV too narrow, and can close.", "With spin–orbit coupling a gap in r²SCAN+rVV10 is usually too narrow, so it needn't be nearer the real one than the gap without."], "structure": {"cell": {"a": 6.1, "c": 12.197}, "sites": [["Cu", "4d", 0, 0.5, 0.25], ["In", "2a", 0, 0, 0], ["Al", "2b", 0, 0, 0.5], ["Te", "8i", 0.2372, 0.2372, 0.3638]], "relaxed_in": "r²SCAN+rVV10", "starting_structure": "a calculated one from the Alexandria database"}, "values": {"energy_to_exchange_two_nearby_atoms_eV": 0.11}, "ground_state": {"method": "r²SCAN+rVV10", "program": "dft", "energy_above_hull_meV_per_atom": 3, "magnetic_order": "none"}, "notes_on_the_results": {"notes": ["The cheapest pair that stays exchanged is Al–In (4.31 Å), whose exchange takes 0.11 eV.", "The mean distance to the atoms that were nearest to each site goes from 2.64 to 2.79 Å with In on Al's site (4 Te) and from 2.81 to 2.66 Å with Al on In's site (4 Te).", "The crystal's gap in r²SCAN+rVV10 is 0.65 eV, and the swap leaves no level deep in it, and no free electrons or holes.", "A learned potential (PET-OMat) gave DFT its first guesses, and found no other low minimum by pushing the atoms around this pair, leaving aside any in which it goes back. Also relaxed: Cu–In (4.31 Å), 0.68 eV higher; Al–Cu (4.31 Å), 0.70 eV higher; Cu–Te (5.18 Å), 4.64 eV higher; Al–Te (4.98 Å), 5.05 eV higher; Al–Te (5.15 Å), 5.70 eV higher. Cu–Te (2.57 Å), Al–Te (2.64 Å) and Cu–Te (5.11 Å) don't count, since on relaxing one of the two atoms goes back to its own site, or to another site of its element, or a like atom takes the site that it left. Further pairs were relaxed only with that potential, which puts In–Te (2.81 Å) higher, though it can misrank them, but can't rule out Cu–Te (4.92 Å)."]}, "run_times": {"this_property": ["The learned potential PET-OMat, relaxations of a supercell with an antisite pair, 2 runs (64 atoms): 31 s (6 defect positions) and 1.8 min (5 defect positions) on 16 vCPUs.", "r²SCAN+rVV10 relaxation in a fixed cell, 13 runs (64 atoms, 9 k-points): from 58 s (4 steps) to 10 min (24 steps) on 16 vCPUs, summing to 52 min.", "r²SCAN+rVV10 single point, 22 runs (64 atoms): from 73 s to 4.9 min (both of those: 9 k-points, spin-polarised) on 16 vCPUs, summing to 60 min.", "r²SCAN+rVV10 single point (8 atoms, 72 k-points): 8 s on 4 vCPUs (Intel Xeon).", "Together these used 30 vCPU-hours.", "Its runs, timed or not, include those on the perfect crystal."]}}